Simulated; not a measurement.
{"formula": "Ba2SiSe4", "space_group": "P2_1/m", "property": "point defect", "of": {"defect": "N on Se's site", "site": ["Se", "4f", 0.0112, 0.5052, 0.277]}, "method": {"name": "r²SCAN+rVV10 supercell at one k-point, searched from several starting structures in PBEsol, corrected for its size, and set against HSE06's band edges", "program": "VASP 6.6.1, with our DFT code for the band edges and the permittivity, and pydefect 0.10.1 for the correction", "known_error": "Twenty-four acceptors' levels were 0.26 eV from measured ones on average, and mostly too deep, and localised holes were up to 0.8 eV too deep; formation energies were 0.5 eV off for Schottky and Frenkel pairs, nearly all in halides, and a like calculation of neutral oxygen vacancies was 0.8 eV off."}, "notes": ["N₂ is taken as no richer than at 1000 K and 1 bar, and all else is at 0 K.", "The remaining notes are on the crystal's structure and ground state.", "The gap in r²SCAN+rVV10 is typically 20 to 30% too narrow, by our tests."], "caution": "Some of these results are doubtful; see the notes after them.", "values": {"host_band_gap_eV": 3.25, "stable_charges": [0, -1], "further_charges_may_be_stable": true, "transition_levels": [{"charges": "0/-1", "above_valence_band_eV": 0.9, "below_conduction_band_eV": 2.35, "kind": "hole localised at the defect"}], "formation_energy_with_fermi_level_at_valence_band_top_eV": {"+1": 4.05, "0": 3.18, "-1": 4.08}, "formation_energy_with_fermi_level_in_mid_gap_eV": 2.46, "growth_for_these_energies": {"favours_the_defect": "most", "chemical_potentials_from_elements_at_0_K_eV": {"N": -1.03, "Se": -0.34}, "in_equilibrium_with": ["N₂ gas at 1000 K and 1 bar", "solid BaSe from the Materials Project", "solid Si₃N₄ from the Materials Project"]}, "unpaired_electrons": {"0": 1, "-1": 0}, "capture_of_a_carrier": {"charge_before": 0, "captures": "electron", "zero_phonon_line_eV": 2.35, "relaxation_energy_eV": 0.79, "mean_phonon_energy_meV": 33, "huang_rhys_factor": 23.5, "classical_barrier_to_nonradiative_capture_eV": 0.78, "emission_peak_if_radiative_eV": 1.56, "emission_width_at_300_K_eV": 0.51}}, "structure": {"cell": {"a": 6.878, "b": 7.03, "c": 9.194, "beta": 109.24}, "sites": [["Ba", "2e", 0.2088, 0.25, 0.0415], ["Ba", "2e", 0.2956, 0.25, 0.5813], ["Si", "2e", 0.8007, 0.25, 0.2148], ["Se", "2e", 0.589, 0.25, 0.3595], ["Se", "2e", 0.6444, 0.25, 0.9534], ["Se", "4f", 0.0112, 0.5052, 0.277]], "relaxed_in": "r²SCAN+rVV10", "starting_structure": "a calculated one from the Materials Project"}, "ground_state": {"method": "r²SCAN+rVV10", "program": "our DFT code", "energy_above_hull_meV_per_atom": 0, "magnetic_order": "none"}, "notes_on_the_results": {"notes": ["Charges from +1 to −1 were calculated, in a supercell of 56 atoms whose images lie 11.8 Å apart. There, at one mean-value k-point, away from Γ, VASP relaxed twelve defect structures with PBEsol, and then, with r²SCAN+rVV10, the best at each charge that the defect held. A relaxation stops, often at its first step in the second functional, once it is predicted to gain under 4 meV more in the first or 8 meV in the second, and that gain is counted. One that runs out of steps may have up to 50 meV left. The size correction (after Kumagai and Oba) uses a static permittivity of 10.3 to 18.2 by axis. Of three sites it is on the one that is lowest at a charge of −1, by 0.41 and 0.56 eV in PBEsol. Its other charges were started only there, and on another site its levels may differ.", "Aligned by the mean electrostatic potential, HSE06's valence-band top lies 0.31 eV below r²SCAN+rVV10's, and its conduction-band bottom 0.18 eV above r²SCAN+rVV10's, whose gap is 2.76 eV with the supercell's settings. Unless it is said below, a deep level stays put while those edges move, so its depth changes by that edge's shift.", "At the level (0/−1) the hole is localised on a single N (one with 3 Ba and 1 Si neighbours). Its energy is taken from the orbital that it empties, in the distorted cell with that orbital filled, since r²SCAN would spread it out, and moves with the valence-band top from r²SCAN to HSE06. It isn't known whether the defect can turn positive, since no starting structure put a second hole into the first one's distortion.", "At a charge of −1, it has 1 Si at 1.66 Å, where Se had 1 Si at 2.26 Å, and lies 0.5 Å off the site. At a charge of 0 the defect has the localised hole. 62% of its orbital is on one N, with 21% on one Se nearby. The N's bond to Si, of 1.66 Å, lengthens by 0.03 Å, and its 3 bonds to Ba, of 2.72 to 2.86 Å, lengthen by between 0.05 and 0.34 Å. The N moves 0.20 Å relative to those neighbours.", "At a charge of 0 the defect can capture an electron from the conduction-band bottom, which frees 2.35 eV. The atoms then move, by 6.5 amu^½ Å in mass-weighted distance, and give 0.79 eV to phonons, so the emission peaks at 1.56 eV. Of that relaxation, 0.19 eV is the correction for the cell's size, mostly for the ions' polarisation beyond it. The motion and its forces are only those within the cell. By the forces that set off that motion, the phonons' mean energy is 33 meV, and so the Huang–Rhys factor is 24. That makes the band 0.38 eV wide at half its height in the cold, and 0.51 eV at 300 K. The two states' parabolas cross 0.78 eV up, which is the classical barrier to capture without light. Any error in HSE06's gap passes into these energies. Stiff modes rule the phonons' mean energy, so the Huang–Rhys factor is a lower bound. The electron is taken from its band's edge, though by this method it first traps itself in this crystal, by 0.41 eV, which would lower the zero-phonon line by as much. In our tests in GaN, this method's emission peaks were 0.15 to 0.9 eV too low.", "By this method a hole also traps itself in the perfect crystal, by 0.23 eV, so no more than the rest of its depth binds it to the defect.", "Only the nearest neighbours are listed, so longer bonds may be left out. HSE06 often makes so wide a gap too narrow, by a few tenths of an eV or, in the widest, by over 2 eV, so levels may lie further from one edge or both than is given, and one just inside the true gap may be missed. The edges' error also passes into the formation energies of charged states, and of those with a shallow or localised carrier.", "The remaining notes are on the crystal's structure and ground state.", "Learned potentials relaxed some other structures of this formula and put them higher, and DFT didn't calculate them, so one may still be lower."]}, "run_times": {"this_property": ["Our DFT code, r²SCAN single point, 2 runs (14 atoms): 5 s (24 k-points) and 21 s (96 k-points) on 4 vCPUs.", "Our DFT code, r²SCAN single point with band energies, 4 runs (14 atoms): from 14 s (24 k-points, bands at 11 k-points) to 31 s (24 k-points, bands at 75 k-points) on 4 vCPUs, summing to 90 s.", "Our DFT code, HSE06 single point with band energies (14 atoms, 24 k-points, bands at 1 k-point): 2.8 min on 16 vCPUs (AMD EPYC).", "Our DFT code, r²SCAN DFPT Γ-point phonons, permittivity and Born charges with their ground state (14 atoms, 36 k-points, 96-point k-mesh for the density and further k-points of its own for the field's response): 2.9 min on 16 vCPUs (AMD EPYC).", "pydefect, finite-size charge corrections, 20 runs: 2 to 4 s each on 4 vCPUs, summing to 47 s.", "Its runs, timed or not, include those on the perfect crystal, and any on an element, but not those behind its hull of competing phases."]}}